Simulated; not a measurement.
{"formula": "Sc2Pd3Zn", "space_group": "P-3m1", "property": "relaxed structure and formation energy", "method": {"name": "r²SCAN", "program": "dft", "known_error": "On alloys and other crystals with few anions or none in our tests, it missed measured formation enthalpies by 0.05 eV per atom and volumes by 1.5% on average. Its competing phases and elements may have used any of our builds. Put on one zero, their energies agreed within 0.13 meV per atom in nine of ten, but about one magnetic run in fifty ended in another state."}, "notes": ["A learned potential took the relaxation's first steps, and DFT finished it. No distortion of lower symmetry was looked for, except any that an order of spins or orbitals brings, so the crystal may be unstable against one.", "The hull is built from a list of measured and predicted phases of these elements, in the same method. Most of those were relaxed by a learned potential and then loosely by DFT, which in a few left the potential's cell as it was.", "In our tests the cohesive energies of 22 transition metals missed by 0.4 eV per atom on average, and a compound carries its elements' errors in proportion.", "The states at the Fermi level are averaged over about 0.1 eV.", "A label such as Sc1 counts that element's sites, in the structure's order.", "The formation energy is relative to hcp Sc (ferromagnetic in r²SCAN, unlike the real metal; the moments lower that metal by about 40 meV per Sc atom), fcc Pd (ferromagnetic in r²SCAN, unlike the real metal; the moments lower that metal by about 10 meV per Pd atom) and hcp Zn.", "Our list of phases has no other structure of this formula, so none was compared."], "structure": {"cell": {"a": 4.548, "c": 11.04}, "sites": [["Sc", "1a", 0, 0, 0], ["Sc", "1b", 0, 0, 0.5], ["Sc", "2d", "1/3", "2/3", 0.1819], ["Pd", "2c", 0, 0, 0.253], ["Pd", "2d", "1/3", "2/3", 0.4254], ["Pd", "2d", "1/3", "2/3", 0.9163], ["Zn", "2d", "1/3", "2/3", 0.6675]], "relaxed_in": "r²SCAN", "before_relaxation": {"source": "a calculated one from the Alexandria database", "space_group": "P-3m1", "cell": {"a": 4.577, "c": 11.153}, "sites": [["Sc", "1a", 0, 0, 0], ["Sc", "1b", 0, 0, 0.5], ["Sc", "2d", "1/3", "2/3", 0.18], ["Pd", "2c", 0, 0, 0.2521], ["Pd", "2d", "1/3", "2/3", 0.4235], ["Pd", "2d", "1/3", "2/3", 0.9163], ["Zn", "2d", "1/3", "2/3", 0.6672]]}}, "values": {"formation_energy_eV_per_atom": -0.827, "energy_above_hull_meV_per_atom": 19, "cohesive_energy_eV_per_atom": 4.46, "band_gap_eV": 0.0, "states_at_fermi_level_per_eV_per_atom": 0.47, "unenhanced_sommerfeld_coefficient_mJ_per_K2_per_mol_of_atoms": 1.1, "density_g_per_cm3": 7.97, "volume_Å3_per_atom": 16.48, "magnetic_order": "none", "dimensions_of_bonding": 3, "is_polar": false, "nearest_neighbours_Å": {"Pd–Zn": 2.67, "Sc–Pd": 2.69}, "neighbours": {"Sc1": "8 Pd (6 at 2.78 and 2 at 2.79 Å) and 6 Sc at 3.31 Å", "Sc2": "8 Pd (2 at 2.73 and 6 at 2.75 Å) and 6 Zn at 3.21 Å", "Sc3": "8 Pd at 2.69 to 2.93 Å, 3 Zn at 3.11 Å and 3 Sc at 3.31 Å", "Pd1": "5 Sc (1 at 2.73, 3 at 2.74 and 1 at 2.79 Å), 3 Zn at 2.77 Å and 6 Pd (3 at 3.22 and 3 at 3.24 Å)", "Pd2": "4 Zn (1 at 2.67 and 3 at 2.82 Å), 4 Sc (1 at 2.69 and 3 at 2.75 Å) and 3 Pd at 3.10 Å", "Pd3": "1 Zn at 2.75 Å, 7 Sc (3 at 2.78, 3 at 2.84 and 1 at 2.93 Å) and 6 Pd (3 at 3.21 and 3 at 3.22 Å)", "Zn": "8 Pd at 2.67 to 2.82 Å and 6 Sc (3 at 3.11 and 3 at 3.21 Å)"}, "lowest_mixture_of_other_formulas": [{"formula": "Sc2Pd5Zn", "space_group": "Pbam", "share_of_atoms": 0.444, "formation_energy_eV_per_atom": -0.894, "structure_is_by_analogy": true}, {"formula": "ScPdZn", "space_group": "Cmcm", "share_of_atoms": 0.333, "formation_energy_eV_per_atom": -0.739, "structure_is_from": "the Materials Project"}, {"formula": "ScPd", "space_group": "Pm-3m", "share_of_atoms": 0.222, "formation_energy_eV_per_atom": -0.908, "structure_is_from": "the Materials Project"}], "energy_above_that_mixture_meV_per_atom": 19}, "notes_on_the_results": {"notes": ["No lower state came from starting with parallel or opposed spins."]}, "run_times": {"relaxation_and_ground_state": ["The learned potential PET-MAD, first guess at the structure, which DFT may not use (12 atoms): 12 s on 4 vCPUs (AMD EPYC).", "r²SCAN single point, 10 runs (12 atoms): from 10 s (256 k-points, light settings) to 26 s (605 k-points) on 4 vCPUs (AMD EPYC), summing to 3.0 min.", "r²SCAN single point, 2 runs (24 atoms, 128 k-points, spin-polarised, light settings): 29 to 45 s each on 16 vCPUs (AMD EPYC).", "r²SCAN relaxation (12 atoms, 243 k-points, 5 steps): 11 s on 16 vCPUs (AMD EPYC).", "r²SCAN single point with band energies (12 atoms, 243 k-points, bands at 139 k-points): 14 s on 16 vCPUs (AMD EPYC).", "Together these used 39 vCPU-minutes."]}}